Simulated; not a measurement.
{"formula": "HgFe2S2", "space_group": "I4/mmm", "property": "band gap", "method": {"name": "HSE06, without phonons or spin–orbit coupling, but for the values that name the coupling", "program": "dft", "known_error": "In our tests on 44 magnetic insulators of 3d metals, HSE06 missed the measured gap, mostly an edge of absorption, by 0.7 eV on average, and was usually too wide."}, "notes": ["Whether the gap is direct is judged in the zone of the magnetic cell, which is twice as large as the crystal's primitive cell and folds its bands.", "HSE06 can open a false gap in a magnetic chalcogenide, pnictide or intermetallic compound of V, Cr, Fe, Co or Ni that is really a metal, or make a real gap far too wide: in one of our tests three times the measured one.", "That is with the moments along c, and is only an estimate, since a magnet's band edges may be other states in the two methods.", "The remaining notes are on the crystal's structure and ground state.", "In square sheets of Fe in tetrahedra, r²SCAN gives moments that are too large, and often a gap. Real crystals with such sheets are mostly metals, with smaller moments or, as in FeSe and LiFeAs, no magnetic order.", "r²SCAN+rVV10 can choose the wrong magnetic order, or give one to a crystal that really has none."], "caution": "The crystal's structure or ground state is in some doubt; see the notes after the results.", "values": {"band_gap_eV": 1.29, "gap_type": "indirect", "least_direct_gap_eV": 1.54, "band_gap_with_spin_orbit_eV": 1.29}, "structure": {"cell": {"a": 3.796, "c": 14.939}, "sites": [["Hg", "2a", 0, 0, 0], ["Fe", "4d", 0, 0.5, 0.25], ["S", "4e", 0, 0, 0.3353]], "relaxed_in": "r²SCAN+rVV10", "starting_structure": "a calculated one from the Alexandria database"}, "ground_state": {"method": "r²SCAN+rVV10", "program": "dft", "energy_above_hull_meV_per_atom": 55, "band_gap_eV": 0.44, "band_gap_with_spin_orbit_eV": 0.44, "magnetic_order": "antiferromagnetic"}, "notes_on_the_results": {"notes": ["Spin–orbit coupling doesn't change the gap in r²SCAN+rVV10 on this structure, and so is taken not to change HSE06's.", "The remaining notes are on the crystal's structure and ground state.", "The crystal's relaxation moved far from the starting structure.", "The crystal's strongest bonds, judged by their lengths, formed layers before its relaxation, and now form a three-dimensional network.", "In its magnetic order, a distortion strains the crystal by up to 1.9%, which is averaged out in the structure that is given."]}, "run_times": {"this_property": ["HSE06 single point with band energies (10 atoms, 36 k-points, bands at 5 k-points, spin-polarised): 22 s on 16 vCPUs (Intel Xeon)."]}}